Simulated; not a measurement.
{"title": "Selective deposition: Ru(dmbd)(CO)₃ [tricarbonyl(2,3-dimethylbutadiene)ruthenium] on a layer of the inhibitor SiMe₂(NMe₂)₂ [bis(dimethylamino)dimethylsilane] on methylated amorphous SiO₂ (a model of SiOCH), with 2.8 Si–CH₃ and 1.4 OH per nm²", "layer": {"each_molecule_binds_by": "SiMe₂(NMe₂)₂ + H* → SiC₄H₁₂N* + C₂H₇N", "molecules_in_the_full_cell": 1, "molecules_per_nm2": 0.7, "note": "The layer is taken as given here, whether or not it would form and last at a process's temperature."}, "notation": "A star marks what is bound to the surface, and an inhibitor's group is written as its formula in square brackets.", "series": [{"series": "Selective deposition: Ru(dmbd)(CO)₃ [tricarbonyl(2,3-dimethylbutadiene)ruthenium] on a layer of SiMe₂(NMe₂)₂ [bis(dimethylamino)dimethylsilane] on each surface", "what_changes": "the surface"}, {"series": "Selective deposition: each precursor on a layer of SiMe₂(NMe₂)₂ [bis(dimethylamino)dimethylsilane] on methylated amorphous SiO₂ (a model of SiOCH), with 2.8 Si–CH₃ and 1.4 OH per nm²", "what_changes": "the precursor"}, {"series": "Selective deposition: Ru(dmbd)(CO)₃ [tricarbonyl(2,3-dimethylbutadiene)ruthenium] on a layer of each inhibitor on methylated amorphous SiO₂ (a model of SiOCH), with 2.8 Si–CH₃ and 1.4 OH per nm²", "what_changes": "the inhibitor"}], "method": {"slab": "The slab was cut from a glass that the learned potential PET-MAD-S 1.6 quenched from the melt, and that r²SCAN+rVV10 relaxed to zero stress. Its lower part is held, and the cut bonds there are capped with H or OH. That potential chose which silanols to condense, and CH₃ then took the place of four of the six OH that were left. One OH lies in the open, and the other is sheltered, on a Si that also bears a CH₃. r²SCAN+rVV10 relaxed that, and found none of a learned potential's annealed forms lower. Learned potentials proposed the layer's packing. For this record DFT relaxed all but the 34 held atoms of the slab's 126 (Si₃₀C₈H₃₁NO₅₆), in a periodic cell of 12.05 by 12.04 Å at 91° (1.45 nm²) that is 30 Å high.", "dft": "Plane-wave PAW DFT, with a cutoff of 540 eV (around which the plane waves fade out), the Γ point alone, Gaussian smearing of 0.01 eV and a dipole correction. Each gas is one molecule in a box, at the same cutoff. Structures were converged on r²SCAN+rVV10's own forces, to 0.05 eV/Å, or at worst 0.1, unless a doubt says otherwise, by our optimiser, in which a learned potential only chooses the next point. Each energy is then a single point with a search for lower electronic states, magnetic ones included. The values in HSE06-D3(BJ), optB88-vdW, rev-vdW-DF2 and ωB97M-V are such single points on r²SCAN+rVV10's structures, and not those methods' own minima or saddles.", "search": "The structures were proposed by the potential PET-MAD (PET-MAD-S 1.6, learned from r²SCAN without spin), with D3(BJ) added. For binding, the whole precursor was dropped on the layer from up to 32 starts, and the lowest were briefly annealed with the layer. A reaction's own start counts as bound too, unless the potential's way in to it has a hump that would hinder it. A lower start behind such a hump is noted, or listed as a reaction if it binds by over 1.8 eV. Each search's energies count from the lowest, in DFT, of a few forms of the layer alone, among them any lower one that it had itself made. These reactions were searched, unless a note says otherwise: the sort that is fastest on the clean face and up to two others, at the roomiest places that the layer leaves, and the likeliest of a few sorts of attack on the inhibitor. For each, the precursor was lowered into the layer from up to 32 starts, held with its bonds half made, and annealed. The lowest structures were climbed to saddles, or scanned along those bonds. Where the top was low, the precursor was also drawn back out by stages, to look for a higher point on its way in. DFT then converged the best path's top and its products, but didn't follow the path between them. A saddle has a negative curvature in DFT along the reacting bonds, and may have soft unstable motions besides. Where none was reached, the top is a structure that springs held, without the springs' energy, which can lie above or below the true saddle. Where the way in has a top too, the values are for the one whose free energy at 500 K is estimated to be higher, and each rate takes whichever is higher by its own method and temperature. A second learned potential also annealed some of the best structures, and its structure is used where DFT found that clearly lower. A lower pose or path, or another reaction altogether, may exist.", "states": "All of these are r²SCAN+rVV10's, unless a key names another method. An atom's number is its place in the cell, and a bonded neighbour is any atom within about 1.3 times the sum of the covalent radii, which at a saddle can be a mere contact. Energies count from the surface before the step, with any arriving gas far away. A slab's gap and edges are those of the whole thin slab at its k-points, surface states and underside included, so they aren't the material's own. The dipole is the whole cell's, and is positive where its positive end is on top. The room above a site is the mean distance to the inhibitors' nearest heavy atom from points 1.5, 3 and 4.5 Å above it, each counted up to 6 Å. Positions are those of the precursor and the atoms that hold it, with the vacuum along +z.", "rates": "Rates are by transition-state theory, from each named method's energies on r²SCAN+rVV10's structures, with a value for each temperature. The spread is the range of the methods' logarithms. rev-vdW-DF2 and optB88-vdW are close kin, so their agreement shows little. Gases are ideal, with their translation, rigid rotation, symmetry number and spin. Estimated vibrations come from a rule of ours, which turns a gas's rigid motions into soft vibrations and is fitted to calculated ones, so their prefactors are only typical ones. On 919 calculated states, most of them outside that fit, it misses the free energy's thermal part by 12% on average (about 13-fold in a rate at 280 °C), and by far more with bulky ligands, so it's shifted to match a like calculated state where there is one. For a bulky precursor that is bonded or reacting on an insulator's layer, that shift instead comes from fits of ours to how tightly its structure is held, made on about 4,000 calculated states. With each face left out in turn, they miss those states' thermal part by 5% on average (about threefold in a rate at 250 °C). They're less sure in the most crowded states, and at a top that is no saddle. Every site is taken to cover 0.2 nm², to match the calculated one, to ignore its neighbours and to trap each molecule that strikes it while it's empty. Desorption follows from that by detailed balance. “At once” marks a constant over kT/h, about 10¹³ s⁻¹, where this theory fails and no spread is given. A reaction's rate is how fast an unreacted site is converted for good, if that were its only reaction. A product can fall back until its by-product leaves, or until a further step uses it up, which is assumed to take a second. Only the time that a site spends unreacted is counted, so a rate can exceed that step's. The rate includes the wait for a molecule, so it can't exceed the collisions, and methods that all reach that limit may still differ on the barrier. Tunnelling, other conformers and a weakly bound molecule's free gliding are left out, so the spread isn't the whole error. These are single steps on an ideal face, and not rates of growth."}, "known_errors": ["A second check judged r²SCAN+rVV10's mean errors by pass marks that we fixed beforehand. Its measurements are mostly of small molecules, and its desorptions mostly of weakly bound ones, near 200 K. The 55 free-energy barriers to desorption from metals were 22% off, mostly too high, which passes, but is no better than guessing one value for all (rev-vdW-DF2 was 30% off, mostly too low, and misses). Without Au and Ag r²SCAN+rVV10's error is 32%, which would miss. The 31 on bare oxides and graphite were 18% off, which passes (rev-vdW-DF2 was 29% off, and misses). The 20 prefactors of desorption were 1.5 decades off, mostly too high, which only just passes, but is no better than guessing one value for all. The 16 free-energy barriers to a first reaction on metals were 26% off, mostly too low, which misses (rev-vdW-DF2 was 26% off, mostly too low, and misses). The 14 free-energy barriers to a layer's decomposition on metals were 51% off, mostly too high, which misses, and is no better than guessing one value for all (rev-vdW-DF2 was 50% off, and misses). The worst was four times too high, in a perfect layer that left its fragments no free site, and 3 more layers gave no value. The 10 chances that a precursor reacts at a collision were 4.2 decades off, too high in 8, which misses, and is no better than guessing one value for all (rev-vdW-DF2 was 4.0 decades off, too high in 8, and misses). About half of those references are our estimates from the dose that saturates a face, whereas the calculation is for its best site. The 12 chances that H₂ or CH₄ reacts at a collision with a metal were 1.6 decades off, too high in 12, which passes (rev-vdW-DF2 was 1.0 decades off, too high in 10, and passes). The 43 full layers' densities were 27% off, which misses. On metals the outcome was right for 42 of 43 molecules that react on heating, and 18 of 27 that leave whole, which misses. Another 5 of its slowest cases hadn't ended. No rate was checked for a precursor of Mo, Ru or Hf, on a native oxide, or for any precursor on a layer.", "The layer is one packing in a small periodic cell, on an ideal slab, and a missing molecule repeats in every cell. A real layer has a range of gaps, and boundaries and dirt, and can spread aside to make room. A co-reactant can also change it, as by hydrolysing a silane's remaining ligands. So these numbers don't say whether a real film grows. No barrier in a layer has been checked against a measurement.", "Forty cases on layers were searched again, from another seed and with twice the effort. In r²SCAN+rVV10, 76 bound states moved by 0.06 eV on average (5% of the binding), and three were lower by 0.2 to 0.9 eV. 126 reactions' tops moved by 0.15 eV (13% of their mean distance from the gas's level): 12 were lower by 0.2 to 1.3 eV, and 14 higher by 0.2 to 1.0. Both searches share their potentials and their rules for sites, and can miss the same path.", "Outside the rates, energies are electronic ones, extrapolated to no smearing, with no zero-point, thermal or entropy terms and no spin–orbit coupling. They hold for this slab and coverage, and the slab's size wasn't varied for this case.", "These are calculated steps on ideal slabs, and no forecast of whether or where a film grows, even where the methods agree. A rule that we built on such steps called 22 of 50 published cases of selective deposition rightly (44%), where always saying “no selectivity” gets 25.", "The SiOCH slab may not be in its lowest form. "], "doubts": ["This is one patch of 1.5 nm² of one glass, whose sites differ from each other and from other patches'. It has strained small rings, and hollows about 5 Å deep. Its methyls are all on top, where a real low-k film also has them inside, and often pores."], "run_times": ["annealing of the layer with the learned potential PET-MAD and D3(BJ) (126 atoms): 526 s on 16 vCPUs (AMD EPYC).", "search for the precursor's poses on the layer with the learned potential PET-MAD and D3(BJ) (149 atoms): 951 s on 16 vCPUs (Intel Xeon).", "search for the precursor's reaction in the layer with the learned potential PET-MAD and D3(BJ), 3 runs (149 atoms): 2,577 to 3,364 s each on 16 vCPUs (Intel Xeon).", "r²SCAN+rVV10 relaxation of a molecule in the DFT code, with the learned potential PET-MAD choosing the steps (23 atoms): 43 s on 16 vCPUs (AMD EPYC).", "r²SCAN+rVV10 single point of a molecule in the DFT code, with a search for lower electronic states (23 atoms): 45 s on 16 vCPUs (AMD EPYC).", "r²SCAN+rVV10 relaxation, with the learned potential PET-MAD choosing the steps, 13 runs (126 to 149 atoms): 32 to 356 s each on 16 vCPUs (AMD EPYC, Intel Xeon).", "anneals by molecular dynamics, and relaxations with a learned potential, and not DFT, 5 runs (149 atoms): 139 to 199 s each on one shared H100.", "r²SCAN+rVV10 single point, with a search for lower electronic states, 9 runs (126 to 149 atoms): 75 to 197 s each on 16 vCPUs (AMD EPYC, Intel Xeon).", "r²SCAN+rVV10 search for a saddle in the DFT code, with the learned potential PET-MAD choosing the steps, 2 runs (149 atoms): 148 to 829 s each on 16 vCPUs (Intel Xeon).", "r²SCAN+rVV10 held relaxation, with the learned potential PET-MAD choosing the steps, 2 runs (149 atoms): 119 to 159 s each on 16 vCPUs (AMD EPYC).", "r²SCAN+rVV10 relaxation of a molecule in the DFT code, with the learned potential PET-MAD choosing the steps (2 atoms): 14 s on 8 vCPUs (AMD EPYC).", "r²SCAN+rVV10 single point of a molecule in the DFT code, with a search for lower electronic states (2 atoms): 18 s on 8 vCPUs (AMD EPYC).", "rev-vdW-DF2 single point, with a search for lower electronic states (126 atoms): 98 s on 16 vCPUs (AMD EPYC).", "optB88-vdW single point, with a search for lower electronic states (126 atoms): 63 s on 16 vCPUs (AMD EPYC).", "HSE06-D3(BJ) single point, with a search for lower electronic states (126 atoms): 15 s on one H200.", "ωB97M-V single point, with a search for lower electronic states (126 atoms): 25 s on one H200.", "rev-vdW-DF2 single point of a molecule in the DFT code, with a search for lower electronic states (23 atoms): 19 s on 16 vCPUs (AMD EPYC).", "optB88-vdW single point of a molecule in the DFT code, with a search for lower electronic states (23 atoms): 19 s on 16 vCPUs (AMD EPYC).", "HSE06-D3(BJ) single point of a molecule in the DFT code, with a search for lower electronic states (23 atoms): 10 s on one H200.", "ωB97M-V single point of a molecule in the DFT code, with a search for lower electronic states (23 atoms): 23 s on one H200.", "rev-vdW-DF2 single point of a molecule in the DFT code, with a search for lower electronic states (2 atoms): 12 s on 8 vCPUs (AMD EPYC).", "optB88-vdW single point of a molecule in the DFT code, with a search for lower electronic states (2 atoms): 10 s on 8 vCPUs (AMD EPYC).", "HSE06-D3(BJ) single point of a molecule in the DFT code, with a search for lower electronic states (2 atoms): 11 s on 8 vCPUs (AMD EPYC).", "ωB97M-V single point of a molecule in the DFT code, with a search for lower electronic states (2 atoms): 28 s on 8 vCPUs (AMD EPYC).", "rev-vdW-DF2 single points on 8 structures in the DFT code, with a search for lower electronic states (149 atoms): 621 s on 16 vCPUs (Intel Xeon).", "optB88-vdW single points on 8 structures in the DFT code, with a search for lower electronic states (149 atoms): 556 s on 16 vCPUs (Intel Xeon).", "HSE06-D3(BJ) single points on 8 structures in the DFT code, with a search for lower electronic states (149 atoms): 2,615 s on 16 vCPUs (Intel Xeon).", "ωB97M-V single points on 8 structures in the DFT code, with a search for lower electronic states (149 atoms): 11,869 s on 16 vCPUs (Intel Xeon)."]}